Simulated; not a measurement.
{"series": "On ScF₃(100) at its fivefold site, one Sc atom takes one CH₃ after another", "what_changes": "their number", "about": "These values are gathered from the members' own records, and the series may have further members that aren't given here. A pair of members is compared in the methods that have both. The methods disagree on it if two put it in opposite orders, each by more than any stated margin, and it's otherwise too close to tell if one is within that margin. Signs are counted likewise. A percentage is null where the mean size is within the margin. Agreement between methods doesn't show that they're right.", "quantities": [{"quantity": "the energy to take up the last ligand from its acid, in eV", "methods_and_checks": ["A model of a step in thermal atomic layer etching. Materials and reagents are varied systematically, so this pair needn't be a known or workable etch. Each value is the energy of its equation's right side less the left, so a large positive one is a very unfavourable step. What isn't in square brackets is a gas. Each gas is the one written molecule, though some would condense or form dimers, as those of Al and Ga do strongly. Plane-wave PAW DFT, with no zero-point terms. Learned potentials proposed the structures, r²SCAN+rVV10 converged them, and any other method is a single point on those. RPBE has no dispersion term, so can put a state that dispersion binds, as it does a large adsorbed molecule, far too high. This sort missed our check against the temperatures at which chlorosilanes and TiCl₄ begin to etch fluoride powders, which tests only an order. Over 17 cases, the energy of an atom's whole removal from one flat face in r²SCAN+rVV10 put 28 of 38 like pairs (74%) in the measured order, where the mark was 75% and chance gives 50%. Those cases rest on seven slabs, and no other ligand or sort of surface was tested. With two or more ligands on the atom, one search alone can miss a far lower form. "], "members": [{"member": "1", "note": "[surface] + CH₄ → [Sc with 1 CH₃] + HF. By a learned potential, the surface with 1 CH₃ on its Sc atom and 1 F fewer is metastable by about 0.2 eV. Its own record lists a doubt.", "r²SCAN+rVV10": 2.8, "HSE06-D3(BJ)": 2.96, "rev-vdW-DF2": 2.93, "RPBE": 3.5, "ωB97M-V": 2.74}, {"member": "2", "note": "[Sc with 1 CH₃] + CH₄ → [Sc with 2 CH₃] + HF. With 2 CH₃, a form with a ligand on a neighbouring atom may lie lower. By a learned potential, the surface with 1 CH₃ on its Sc atom and 1 F fewer is metastable by about 0.2 eV. Its own record lists a doubt.", "r²SCAN+rVV10": 2.72, "HSE06-D3(BJ)": 2.57, "rev-vdW-DF2": 2.63, "RPBE": 2.68, "ωB97M-V": 2.67}, {"member": "3", "note": "No reliable value was found."}], "agreement": {"margin": 0.03, "all methods but RPBE": {"on_each_member's_sign": {"agree": 2, "disagree": 0}, "on_each_pair's_order": {"agree": 1, "disagree": 0}}, "all methods": {"on_each_member's_sign": {"agree": 2, "disagree": 0}, "on_each_pair's_order": {"agree": 1, "disagree": 0}}, "HSE06-D3(BJ) against r²SCAN+rVV10": {"on_each_member's_sign": {"agree": 2, "disagree": 0}, "on_each_pair's_order": {"agree": 1, "disagree": 0}, "mean_difference": 0.005, "mean_absolute_difference_as_percent_of_the_mean_size": 5.6, "mean_absolute_difference_in_changes_between_members_as_percent_of_their_mean_size": 387.5}, "rev-vdW-DF2 against r²SCAN+rVV10": {"on_each_member's_sign": {"agree": 2, "disagree": 0}, "on_each_pair's_order": {"agree": 1, "disagree": 0}, "mean_difference": 0.02, "mean_absolute_difference_as_percent_of_the_mean_size": 4.0, "mean_absolute_difference_in_changes_between_members_as_percent_of_their_mean_size": 275.0}, "ωB97M-V against r²SCAN+rVV10": {"on_each_member's_sign": {"agree": 2, "disagree": 0}, "on_each_pair's_order": {"agree": 1, "disagree": 0}, "mean_difference": -0.055, "mean_absolute_difference_as_percent_of_the_mean_size": 2.0, "mean_absolute_difference_in_changes_between_members_as_percent_of_their_mean_size": 12.5}, "RPBE against r²SCAN+rVV10": {"on_each_member's_sign": {"agree": 2, "disagree": 0}, "on_each_pair's_order": {"agree": 1, "disagree": 0}, "mean_difference": 0.33, "mean_absolute_difference_as_percent_of_the_mean_size": 13.4, "mean_absolute_difference_in_changes_between_members_as_percent_of_their_mean_size": 925.0}}}, {"quantity": "the energy for the atom to leave with its ligands, in eV", "methods_and_checks": ["A model of a step in thermal atomic layer etching. Materials and reagents are varied systematically, so this pair needn't be a known or workable etch. Each value is the energy of its equation's right side less the left, so a large positive one is a very unfavourable step. What isn't in square brackets is a gas. Each gas is the one written molecule, though some would condense or form dimers, as those of Al and Ga do strongly. Plane-wave PAW DFT, with no zero-point terms. Learned potentials proposed the structures, r²SCAN+rVV10 converged them, and any other method is a single point on those. RPBE has no dispersion term, so can put a state that dispersion binds, as it does a large adsorbed molecule, far too high. This sort missed our check against the temperatures at which chlorosilanes and TiCl₄ begin to etch fluoride powders, which tests only an order. Over 17 cases, the energy of an atom's whole removal from one flat face in r²SCAN+rVV10 put 28 of 38 like pairs (74%) in the measured order, where the mark was 75% and chance gives 50%. Those cases rest on seven slabs, and no other ligand or sort of surface was tested. With two or more ligands on the atom, one search alone can miss a far lower form. "], "members": [{"member": "1", "note": "[Sc with 1 CH₃] → [vacancy] + ScF₂(CH₃). By a learned potential, the surface with 1 CH₃ on its Sc atom and 1 F fewer is metastable by about 0.2 eV. In r²SCAN+rVV10 the vacancy can heal by 0.5 eV. Its own record lists a doubt.", "r²SCAN+rVV10": 4.9, "HSE06-D3(BJ)": 5.09, "rev-vdW-DF2": 4.47, "RPBE": 3.65, "ωB97M-V": 4.91}, {"member": "2", "note": "[Sc with 2 CH₃] → [vacancy] + ScF(CH₃)₂. With 2 CH₃, a form with a ligand on a neighbouring atom may lie lower. In r²SCAN+rVV10 the vacancy can heal by 0.5 eV. Its own record lists a doubt.", "r²SCAN+rVV10": 4.89, "HSE06-D3(BJ)": 5.13, "rev-vdW-DF2": 4.51, "RPBE": 3.61, "ωB97M-V": 4.89}, {"member": "3", "note": "No reliable value was found."}], "agreement": {"margin": 0.03, "all methods but RPBE": {"on_each_member's_sign": {"agree": 2, "disagree": 0}, "on_each_pair's_order": {"agree": 0, "disagree": 0, "too_close_to_tell": 1}}, "all methods": {"on_each_member's_sign": {"agree": 2, "disagree": 0}, "on_each_pair's_order": {"agree": 0, "disagree": 1}}, "HSE06-D3(BJ) against r²SCAN+rVV10": {"on_each_member's_sign": {"agree": 2, "disagree": 0}, "on_each_pair's_order": {"agree": 0, "disagree": 0, "too_close_to_tell": 1}, "mean_difference": 0.215, "mean_absolute_difference_as_percent_of_the_mean_size": 4.4, "mean_absolute_difference_in_changes_between_members_as_percent_of_their_mean_size": null}, "rev-vdW-DF2 against r²SCAN+rVV10": {"on_each_member's_sign": {"agree": 2, "disagree": 0}, "on_each_pair's_order": {"agree": 0, "disagree": 0, "too_close_to_tell": 1}, "mean_difference": -0.405, "mean_absolute_difference_as_percent_of_the_mean_size": 8.3, "mean_absolute_difference_in_changes_between_members_as_percent_of_their_mean_size": null}, "ωB97M-V against r²SCAN+rVV10": {"on_each_member's_sign": {"agree": 2, "disagree": 0}, "on_each_pair's_order": {"agree": 0, "disagree": 0, "too_close_to_tell": 1}, "mean_difference": 0.005, "mean_absolute_difference_as_percent_of_the_mean_size": 0.1, "mean_absolute_difference_in_changes_between_members_as_percent_of_their_mean_size": null}, "RPBE against r²SCAN+rVV10": {"on_each_member's_sign": {"agree": 2, "disagree": 0}, "on_each_pair's_order": {"agree": 0, "disagree": 0, "too_close_to_tell": 1}, "mean_difference": -1.27, "mean_absolute_difference_as_percent_of_the_mean_size": 25.8, "mean_absolute_difference_in_changes_between_members_as_percent_of_their_mean_size": null}}}, {"quantity": "the energy of the whole removal from this site, in eV", "methods_and_checks": ["A model of a step in thermal atomic layer etching. Materials and reagents are varied systematically, so this pair needn't be a known or workable etch. Each value is the energy of its equation's right side less the left, so a large positive one is a very unfavourable step. What isn't in square brackets is a gas. Each gas is the one written molecule, though some would condense or form dimers, as those of Al and Ga do strongly. Plane-wave PAW DFT, with no zero-point terms. Learned potentials proposed the structures, r²SCAN+rVV10 converged them, and any other method is a single point on those. RPBE has no dispersion term, so can put a state that dispersion binds, as it does a large adsorbed molecule, far too high. This sort missed our check against the temperatures at which chlorosilanes and TiCl₄ begin to etch fluoride powders, which tests only an order. Over 17 cases, the energy of an atom's whole removal from one flat face in r²SCAN+rVV10 put 28 of 38 like pairs (74%) in the measured order, where the mark was 75% and chance gives 50%. Those cases rest on seven slabs, and no other ligand or sort of surface was tested. With two or more ligands on the atom, one search alone can miss a far lower form. "], "members": [{"member": "1", "note": "[surface] + CH₄ → [vacancy] + ScF₂(CH₃) + HF. In r²SCAN+rVV10 the vacancy can heal by 0.5 eV. Its own record lists a doubt.", "r²SCAN+rVV10": 7.7, "HSE06-D3(BJ)": 8.06, "rev-vdW-DF2": 7.4, "RPBE": 7.14, "ωB97M-V": 7.65}, {"member": "2", "note": "[surface] + 2 CH₄ → [vacancy] + ScF(CH₃)₂ + 2 HF. In r²SCAN+rVV10 the vacancy can heal by 0.5 eV. Its own record lists a doubt.", "r²SCAN+rVV10": 10.42, "HSE06-D3(BJ)": 10.66, "rev-vdW-DF2": 10.06, "RPBE": 9.79, "ωB97M-V": 10.31}, {"member": "3", "note": "[surface] + 3 CH₄ → [vacancy] + Sc(CH₃)₃ + 3 HF. In r²SCAN+rVV10 the vacancy can heal by 0.5 eV. Its own record lists a doubt.", "r²SCAN+rVV10": 13.19, "HSE06-D3(BJ)": 13.31, "rev-vdW-DF2": 12.79, "RPBE": 12.49, "ωB97M-V": 13.01}], "agreement": {"margin": 0.03, "all methods but RPBE": {"on_each_member's_sign": {"agree": 3, "disagree": 0}, "on_each_pair's_order": {"agree": 3, "disagree": 0}}, "all methods": {"on_each_member's_sign": {"agree": 3, "disagree": 0}, "on_each_pair's_order": {"agree": 3, "disagree": 0}}, "HSE06-D3(BJ) against r²SCAN+rVV10": {"on_each_member's_sign": {"agree": 3, "disagree": 0}, "on_each_pair's_order": {"agree": 3, "disagree": 0}, "mean_difference": 0.24, "mean_absolute_difference_as_percent_of_the_mean_size": 2.3, "mean_absolute_difference_in_changes_between_members_as_percent_of_their_mean_size": 4.4}, "rev-vdW-DF2 against r²SCAN+rVV10": {"on_each_member's_sign": {"agree": 3, "disagree": 0}, "on_each_pair's_order": {"agree": 3, "disagree": 0}, "mean_difference": -0.353, "mean_absolute_difference_as_percent_of_the_mean_size": 3.4, "mean_absolute_difference_in_changes_between_members_as_percent_of_their_mean_size": 1.8}, "ωB97M-V against r²SCAN+rVV10": {"on_each_member's_sign": {"agree": 3, "disagree": 0}, "on_each_pair's_order": {"agree": 3, "disagree": 0}, "mean_difference": -0.113, "mean_absolute_difference_as_percent_of_the_mean_size": 1.1, "mean_absolute_difference_in_changes_between_members_as_percent_of_their_mean_size": 2.4}, "RPBE against r²SCAN+rVV10": {"on_each_member's_sign": {"agree": 3, "disagree": 0}, "on_each_pair's_order": {"agree": 3, "disagree": 0}, "mean_difference": -0.63, "mean_absolute_difference_as_percent_of_the_mean_size": 6.0, "mean_absolute_difference_in_changes_between_members_as_percent_of_their_mean_size": 2.6}}}, {"quantity": "the energy of the whole removal from the bulk crystal, in eV", "methods_and_checks": ["A model of a step in thermal atomic layer etching. Materials and reagents are varied systematically, so this pair needn't be a known or workable etch. Each value is the energy of its equation's right side less the left, so a large positive one is a very unfavourable step. What isn't in square brackets is a gas. Each gas is the one written molecule, though some would condense or form dimers, as those of Al and Ga do strongly. Plane-wave PAW DFT, with no zero-point terms. Learned potentials proposed the structures, r²SCAN+rVV10 converged them, and any other method is a single point on those. RPBE has no dispersion term, so can put a state that dispersion binds, as it does a large adsorbed molecule, far too high. This sort missed our check against the temperatures at which chlorosilanes and TiCl₄ begin to etch fluoride powders, which tests only an order. Over 17 cases, the energy of an atom's whole removal from one flat face in r²SCAN+rVV10 put 28 of 38 like pairs (74%) in the measured order, where the mark was 75% and chance gives 50%. Those cases rest on seven slabs, and no other ligand or sort of surface was tested. With two or more ligands on the atom, one search alone can miss a far lower form. "], "members": [{"member": "1", "note": "[Sc's share of the crystal] + CH₄ → ScF₂(CH₃) + HF. Its own record lists a doubt.", "r²SCAN+rVV10": 6.42, "HSE06-D3(BJ)": 6.23, "rev-vdW-DF2": 5.89, "RPBE": 5.05, "ωB97M-V": 6.35}, {"member": "2", "note": "[Sc's share of the crystal] + 2 CH₄ → ScF(CH₃)₂ + 2 HF. Its own record lists a doubt.", "r²SCAN+rVV10": 9.14, "HSE06-D3(BJ)": 8.83, "rev-vdW-DF2": 8.55, "RPBE": 7.7, "ωB97M-V": 9.0}, {"member": "3", "note": "[Sc's share of the crystal] + 3 CH₄ → Sc(CH₃)₃ + 3 HF. Its own record lists a doubt.", "r²SCAN+rVV10": 11.91, "HSE06-D3(BJ)": 11.48, "rev-vdW-DF2": 11.28, "RPBE": 10.4, "ωB97M-V": 11.71}], "agreement": {"margin": 0.03, "all methods but RPBE": {"on_each_member's_sign": {"agree": 3, "disagree": 0}, "on_each_pair's_order": {"agree": 3, "disagree": 0}}, "all methods": {"on_each_member's_sign": {"agree": 3, "disagree": 0}, "on_each_pair's_order": {"agree": 3, "disagree": 0}}, "HSE06-D3(BJ) against r²SCAN+rVV10": {"on_each_member's_sign": {"agree": 3, "disagree": 0}, "on_each_pair's_order": {"agree": 3, "disagree": 0}, "mean_difference": -0.31, "mean_absolute_difference_as_percent_of_the_mean_size": 3.4, "mean_absolute_difference_in_changes_between_members_as_percent_of_their_mean_size": 4.4}, "rev-vdW-DF2 against r²SCAN+rVV10": {"on_each_member's_sign": {"agree": 3, "disagree": 0}, "on_each_pair's_order": {"agree": 3, "disagree": 0}, "mean_difference": -0.583, "mean_absolute_difference_as_percent_of_the_mean_size": 6.4, "mean_absolute_difference_in_changes_between_members_as_percent_of_their_mean_size": 1.8}, "ωB97M-V against r²SCAN+rVV10": {"on_each_member's_sign": {"agree": 3, "disagree": 0}, "on_each_pair's_order": {"agree": 3, "disagree": 0}, "mean_difference": -0.137, "mean_absolute_difference_as_percent_of_the_mean_size": 1.5, "mean_absolute_difference_in_changes_between_members_as_percent_of_their_mean_size": 2.4}, "RPBE against r²SCAN+rVV10": {"on_each_member's_sign": {"agree": 3, "disagree": 0}, "on_each_pair's_order": {"agree": 3, "disagree": 0}, "mean_absolute_difference_as_percent_of_the_mean_size": 15.7, "mean_absolute_difference_in_changes_between_members_as_percent_of_their_mean_size": 2.6}}}, {"quantity": "the energy to take up the last ligand from another reagent, in eV", "methods_and_checks": ["A model of a step in thermal atomic layer etching. Materials and reagents are varied systematically, so this pair needn't be a known or workable etch. Each value is the energy of its equation's right side less the left, so a large positive one is a very unfavourable step. What isn't in square brackets is a gas. Each gas is the one written molecule, though some would condense or form dimers, as those of Al and Ga do strongly. Plane-wave PAW DFT, with no zero-point terms. Learned potentials proposed the structures, r²SCAN+rVV10 converged them, and any other method is a single point on those. RPBE has no dispersion term, so can put a state that dispersion binds, as it does a large adsorbed molecule, far too high. This sort missed our check against the temperatures at which chlorosilanes and TiCl₄ begin to etch fluoride powders, which tests only an order. Over 17 cases, the energy of an atom's whole removal from one flat face in r²SCAN+rVV10 put 28 of 38 like pairs (74%) in the measured order, where the mark was 75% and chance gives 50%. Those cases rest on seven slabs, and no other ligand or sort of surface was tested. With two or more ligands on the atom, one search alone can miss a far lower form. "], "members": [{"member": "1", "note": "[surface] + Al(CH₃)₃ → [Sc with 1 CH₃] + AlF(CH₃)₂. By a learned potential, the surface with 1 CH₃ on its Sc atom and 1 F fewer is metastable by about 0.2 eV. Its own record lists a doubt.", "r²SCAN+rVV10": 0.63, "HSE06-D3(BJ)": 0.92, "rev-vdW-DF2": 0.83, "ωB97M-V": 0.63}, {"member": "2", "note": "[Sc with 1 CH₃] + Al(CH₃)₃ → [Sc with 2 CH₃] + AlF(CH₃)₂. With 2 CH₃, a form with a ligand on a neighbouring atom may lie lower. By a learned potential, the surface with 1 CH₃ on its Sc atom and 1 F fewer is metastable by about 0.2 eV. Its own record lists a doubt.", "r²SCAN+rVV10": 0.55, "HSE06-D3(BJ)": 0.53, "rev-vdW-DF2": 0.52, "ωB97M-V": 0.56}, {"member": "3", "note": "No reliable value was found."}]}, {"quantity": "the energy of the whole removal from this site by that reagent, in eV", "methods_and_checks": ["A model of a step in thermal atomic layer etching. Materials and reagents are varied systematically, so this pair needn't be a known or workable etch. Each value is the energy of its equation's right side less the left, so a large positive one is a very unfavourable step. What isn't in square brackets is a gas. Each gas is the one written molecule, though some would condense or form dimers, as those of Al and Ga do strongly. Plane-wave PAW DFT, with no zero-point terms. Learned potentials proposed the structures, r²SCAN+rVV10 converged them, and any other method is a single point on those. RPBE has no dispersion term, so can put a state that dispersion binds, as it does a large adsorbed molecule, far too high. This sort missed our check against the temperatures at which chlorosilanes and TiCl₄ begin to etch fluoride powders, which tests only an order. Over 17 cases, the energy of an atom's whole removal from one flat face in r²SCAN+rVV10 put 28 of 38 like pairs (74%) in the measured order, where the mark was 75% and chance gives 50%. Those cases rest on seven slabs, and no other ligand or sort of surface was tested. With two or more ligands on the atom, one search alone can miss a far lower form. "], "members": [{"member": "1", "note": "[surface] + Al(CH₃)₃ → [vacancy] + ScF₂(CH₃) + AlF(CH₃)₂. In r²SCAN+rVV10 the vacancy can heal by 0.5 eV. Its own record lists a doubt.", "r²SCAN+rVV10": 5.53, "HSE06-D3(BJ)": 6.02, "rev-vdW-DF2": 5.3, "RPBE": 5.08, "ωB97M-V": 5.54}, {"member": "2", "note": "[surface] + 2 Al(CH₃)₃ → [vacancy] + ScF(CH₃)₂ + 2 AlF(CH₃)₂. In r²SCAN+rVV10 the vacancy can heal by 0.5 eV. Its own record lists a doubt.", "r²SCAN+rVV10": 6.08, "HSE06-D3(BJ)": 6.58, "rev-vdW-DF2": 5.86, "RPBE": 5.67, "ωB97M-V": 6.08}, {"member": "3", "note": "[surface] + 3 Al(CH₃)₃ → [vacancy] + Sc(CH₃)₃ + 3 AlF(CH₃)₂. In r²SCAN+rVV10 the vacancy can heal by 0.5 eV. Its own record lists a doubt.", "r²SCAN+rVV10": 6.68, "HSE06-D3(BJ)": 7.19, "rev-vdW-DF2": 6.48, "RPBE": 6.31, "ωB97M-V": 6.67}], "agreement": {"margin": 0.03, "all methods but RPBE": {"on_each_member's_sign": {"agree": 3, "disagree": 0}, "on_each_pair's_order": {"agree": 3, "disagree": 0}}, "all methods": {"on_each_member's_sign": {"agree": 3, "disagree": 0}, "on_each_pair's_order": {"agree": 3, "disagree": 0}}, "HSE06-D3(BJ) against r²SCAN+rVV10": {"on_each_member's_sign": {"agree": 3, "disagree": 0}, "on_each_pair's_order": {"agree": 3, "disagree": 0}, "mean_difference": 0.5, "mean_absolute_difference_as_percent_of_the_mean_size": 8.2, "mean_absolute_difference_in_changes_between_members_as_percent_of_their_mean_size": 1.7}, "rev-vdW-DF2 against r²SCAN+rVV10": {"on_each_member's_sign": {"agree": 3, "disagree": 0}, "on_each_pair's_order": {"agree": 3, "disagree": 0}, "mean_difference": -0.217, "mean_absolute_difference_as_percent_of_the_mean_size": 3.6, "mean_absolute_difference_in_changes_between_members_as_percent_of_their_mean_size": 2.6}, "ωB97M-V against r²SCAN+rVV10": {"on_each_member's_sign": {"agree": 3, "disagree": 0}, "on_each_pair's_order": {"agree": 3, "disagree": 0}, "mean_difference": 0.0, "mean_absolute_difference_as_percent_of_the_mean_size": 0.1, "mean_absolute_difference_in_changes_between_members_as_percent_of_their_mean_size": 1.7}, "RPBE against r²SCAN+rVV10": {"on_each_member's_sign": {"agree": 3, "disagree": 0}, "on_each_pair's_order": {"agree": 3, "disagree": 0}, "mean_difference": -0.41, "mean_absolute_difference_as_percent_of_the_mean_size": 6.7, "mean_absolute_difference_in_changes_between_members_as_percent_of_their_mean_size": 7.0}}}]}